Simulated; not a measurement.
{"formula": "Cd(NH2)I", "space_group": "Pmma", "property": "orbital make-up of the electronic states", "method": {"name": "r²SCAN+rVV10, with Löwdin's projections of the states", "program": "our DFT code", "known_error": "In our tests on 61 crystals, our DFT code and VASP agreed within 0.05 eV on a centre and 1 point on a share nine times in ten, but another choice of orbitals often changes a share by 10 to 60% of itself, and typically moves a centre by 0.1 eV, or by 0.3 for an early metal's d and 0.7 for a metal's p."}, "notes": ["Our DFT code projects the states on free atoms' orbitals, made orthogonal by Löwdin's method, and our own script averages over energy, so counts and shares are approximate.", "A shell's centre is the mean energy of the middle 80% of its filled states, over all its element's atoms, and its marks are the means around their 10% and 90% points. Its count includes its share of the bonds, so a formally empty shell has one too.", "What a shell has below the lowest energy that is counted, as in the 2s bands of N, O and F, is left out, so its count can be short.", "In our tests against measurement (in arXiv:1505.05245 and arXiv:2007.11150), r²SCAN put the d states of Zn and Cd 1.6 to 3.2 eV too high.", "Energies are from the valence-band top, and states are counted down to −12 eV, or −17 for Cd 4d. A shell may have gaps between its marks, so its centre is a mean and needn't be a level. Weight in a distant band can pull a mark far out, and the centre too.", "The shares of the highest filled and the lowest empty state are means over any states that are degenerate with them. Those within 0.3 eV can differ, since a flatter band nearby can outweigh that state.", "These states are calculated without spin–orbit coupling, which would split I 5p.", "The remaining notes are on the crystal's structure and ground state.", "The gap in r²SCAN+rVV10 is typically 20 to 30% too narrow, by our tests."], "caution": "Some of these results are doubtful; see the notes after them.", "values": {"filled_shells": {"Cd 4d": {"electrons_per_atom": 10.0, "centre_eV": -7.55, "lower_mark_eV": -8.1, "upper_mark_eV": -6.6}, "N 2p": {"electrons_per_atom": 4.5, "centre_eV": -4.23, "lower_mark_eV": -7.7, "upper_mark_eV": -1.1}, "H 1s": {"electrons_per_atom": 0.4, "centre_eV": -6.34, "lower_mark_eV": -8.0, "upper_mark_eV": -4.0}, "I 5p": {"electrons_per_atom": 5.7, "centre_eV": -1.39, "lower_mark_eV": -3.2, "upper_mark_eV": -0.6}}, "shares_within_0.3_eV_of_the_valence_band_top_percent": {"I 5p": 57, "N 2p": 33, "Cd 4d": 7, "the rest": 3}, "shares_within_0.3_eV_of_the_conduction_band_bottom_percent": {"H 1s": 13, "N 2p": 5, "I 5p": 4, "Cd 4d": 2, "the rest": 76}, "shares_of_the_highest_filled_state_percent": {"I 5p": 55, "N 2p": 36, "Cd 4d": 7, "the rest": 2}, "shares_of_the_lowest_empty_state_percent": {"H 1s": 13, "N 2p": 4, "Cd 4d": 2, "I 5p": 2, "the rest": 79}}, "structure": {"cell": {"a": 6.828, "b": 4.448, "c": 6.067}, "sites": [["Cd", "2a", 0, 0, 0], ["N", "2e", 0.25, 0, 0.2134], ["H", "4k", 0.25, 0.1815, 0.316], ["I", "2f", 0.25, 0.5, 0.7367]], "relaxed_in": "r²SCAN+rVV10", "starting_structure": "a calculated one, made by putting other elements into a structure from the Materials Project or the Crystallography Open Database and relaxing it with the learned potential PET-OMat"}, "ground_state": {"method": "r²SCAN+rVV10", "program": "our DFT code", "energy_above_hull_meV_per_atom": 11, "magnetic_order": "none"}, "notes_on_the_results": {"notes": ["The rest of the states lies in shells that aren't named, such as most elements' outer s, or in no orbital, as between the atoms. At the conduction-band bottom it is so large that the named shells are a poor description. Most metals' empty p shells aren't projected on, so their neighbours' counts and shares take in part of that weight."]}, "run_times": {"this_property": ["Our DFT code, r²SCAN+rVV10 single point with density of states (10 atoms, 96 k-points, 936-point k-mesh for the density of states): 28 s on 16 vCPUs (Intel Xeon)."]}}